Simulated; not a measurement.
{"formula": "BaVF5", "space_group": "C2/c", "property": "refractive index and optical absorption", "method": {"name": "r²SCAN+U by independent particles, moved to HSE06's gap, without excitons, local fields, phonons or spin–orbit coupling", "program": "dft", "known_error": "We have no test on magnets, and in our tests on 54 other crystals with direct gaps over 1.2 eV, it missed the refractive index measured below the gap by 3% on average."}, "notes": ["In a magnet one shift for all transitions is crude, and those within an ion's own shell, which colour many such crystals, are missing.", "The onsets share the error of HSE06's gap. In our tests on 44 magnetic insulators of 3d metals, HSE06 missed the measured gap, mostly an edge of absorption, by 0.7 eV on average, and was usually too wide.", "Coordinates of k are in the reciprocal axes of the conventional cell.", "The remaining notes are on the crystal's structure and ground state.", "In our tests on five chlorides and bromides, the gap in r²SCAN with a U was up to 1.5 eV too narrow. We have tested no fluoride, whose gap may be several eV too narrow.", "r²SCAN+U can choose the wrong magnetic order, or give one to a crystal that really has none."], "caution": "Some of these results are doubtful; see the notes after them.", "structure": {"cell": {"a": 9.72, "b": 7.038, "c": 8.095, "beta": 114.36}, "sites": [["Ba", "4e", 0, 0.449, 0.25], ["V", "4a", 0, 0, 0], ["F", "4e", 0, 0.06, 0.25], ["F", "8f", 0.0132, 0.2714, 0.9709], ["F", "8f", 0.2124, 0.0193, 0.6071]], "relaxed_in": "r²SCAN+U (U = 1 eV on V)", "starting_structure": "a calculated one from the Alexandria database"}, "values": {"refractive_index_at_long_wavelengths": 1.46, "electronic_permittivity": 2.13, "refractive_index_at_589_nm": 1.47, "refractive_index_at_589_nm_by_polarisation": {"along c": 1.44, "along b": 1.47, "perpendicular to the bc plane": 1.5}, "birefringence_at_long_wavelengths": 0.052, "birefringence_at_589_nm": 0.055, "abbe_number": 71, "onset_of_direct_absorption_at_1_per_μm_eV": 6.28, "onset_above_band_gap_eV": 2.6, "onset_of_direct_absorption_at_10_per_μm_eV": 7.39, "direct_absorption_at_589_nm_per_μm": 0, "efficiency_of_an_ideal_solar_cell_0.5_μm_thick_by_direct_absorption_percent": 0.1}, "ground_state": {"method": "r²SCAN+U", "program": "dft", "energy_above_hull_meV_per_atom": 62, "magnetic_order": "antiferromagnetic"}, "notes_on_the_results": {"notes": ["Every transition is moved up by 1.78 eV, which makes the least direct gap 3.68 eV, as in HSE06. That is also its band gap.", "The transition across r²SCAN+U's least direct gap, at the zone-boundary point k = (0.5, 0.5, 0), is forbidden or nearly so: its Kane energy 2|p|²/m is under 0.01 eV. No transition at that point up to 3.0 eV higher has a mean Kane energy of 1 eV.", "Direct absorption that is under 1 per μm, but can still matter in a thick piece, begins at the least direct gap of 3.68 eV.", "Some polarisation reaches 1 per μm at 6.27 eV, but from 6.53 to 6.77 eV none does, and only at 7.30 eV do they all. The first polarisation lies at 4° from c and the last at 6° from c, 11° apart. In between, the strongest absorption falls back to 0.09 per μm, at 6.70 eV.", "Up to 11 eV, the mean ε₂, smoothed, has peaks of 0.15 at 6.4 eV, 1.1 at 7.5 eV, 0.94 at 8.8 eV and 1.7 at 10.0 eV.", "A weaker band lies below the main absorption, and the onset at 1 per μm may be either's.", "The remaining notes are on the crystal's structure and ground state.", "The crystal lies 62 meV per atom above another structure of this formula, one built by analogy with a form of BaMnF₅, in space group P2_12_12_1."]}, "run_times": {"this_property": ["HSE06 single point with band energies (14 atoms, 45 k-points, bands at 5 k-points, spin-polarised): 90 s on 16 vCPUs (AMD EPYC).", "r²SCAN+U single point with independent-particle optics, 2 runs (14 atoms, 144 k-points, spin-polarised): 67 s (1 k-point for the optics, 42 empty bands) and 18 min (71 empty bands) on 16 vCPUs (AMD EPYC).", "Together these used 5.4 vCPU-hours."]}}